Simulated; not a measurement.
{"formula": "Y4AgBiS8", "space_group": "R3m", "property": "Seebeck coefficient against doping and temperature", "of": {"carriers": "electrons"}, "method": {"name": "Boltzmann equation at a constant relaxation time, on r²SCAN's bands with spin–orbit coupling and without rVV10", "program": "The DFT code and BoltzTraP2 26.3.1", "known_error": "In our only tests with gaps over 1 eV in r²SCAN, on three oxides and TiCoSb, whose gaps reach 2.2 eV, it fell short of all 14 measured coefficients, typically by a third."}, "notes": ["BoltzTraP2 interpolated the bands from 157 k-points that symmetry leaves distinct, and misses further points near the edges by about 2 meV.", "Each mass is that of one parabolic band with as many electrons and the same conductivity or Seebeck coefficient.", "The values without an axis are for grains of all orientations side by side.", "While one sign of carrier conducts, the coefficient depends on how the relaxation time changes with energy, and not on its length. The second set of values has scattering in proportion to the density of states, which in doped crystals missed measurements by more, nearly always falling short, and sometimes had the wrong sign.", "Doping only moves the Fermi level in the static crystal's bands, which is crude at 10²¹ per cm³. Phonon drag and polarons are left out, and whether the crystal can be so doped or so heated isn't calculated.", "The remaining notes are on the crystal's structure and ground state.", "r²SCAN+rVV10 puts Cu's and Ag's filled d levels too high, so such a compound's gap is typically 0.6 to 1.1 eV too narrow, and can close.", "With spin–orbit coupling a gap in r²SCAN+rVV10 is usually too narrow, so it needn't be nearer the real one than the gap without."], "values": {"net_doping_per_cm3": [1e+18, 1e+19, 1e+20, 1e+21], "seebeck_coefficient_microvolt_per_K": {"300 K": [-499, -305, -142, -60], "600 K": [-623, -426, -241, -101], "900 K": [-694, -496, -303, -136]}, "seebeck_coefficient_with_scattering_by_density_of_states_microvolt_per_K": {"300 K": [-428, -233, -67, -7], "600 K": [-527, -330, -144, -28], "900 K": [-597, -399, -208, -63]}, "seebeck_coefficient_by_axis_microvolt_per_K": {"a": {"300 K": [-504, -310, -147, -56], "600 K": [-627, -430, -244, -97], "900 K": [-694, -497, -303, -133]}, "c": {"300 K": [-485, -291, -124, -79], "600 K": [-609, -412, -230, -116], "900 K": [-693, -495, -305, -148]}}, "conductivity_over_relaxation_time_1e18_per_ohm_m_s": {"300 K": [0.026, 0.26, 2.5, 16], "600 K": [0.021, 0.21, 2.0, 15], "900 K": [0.017, 0.17, 1.6, 13]}, "conductivity_over_relaxation_time_by_axis_1e18_per_ohm_m_s": {"a": {"300 K": [0.029, 0.29, 2.8, 20], "600 K": [0.025, 0.25, 2.3, 17], "900 K": [0.02, 0.2, 1.9, 15]}, "c": {"300 K": [0.021, 0.2, 1.8, 9.4], "600 K": [0.015, 0.14, 1.3, 9.2], "900 K": [0.011, 0.11, 1.1, 8.5]}}, "fermi_level_above_the_conduction_band_bottom_eV": {"300 K": [-0.09, -0.02, 0.06, 0.22], "600 K": [-0.24, -0.12, 0.01, 0.19], "900 K": [-0.43, -0.25, -0.06, 0.16]}, "conductivity_mass_in_electron_masses": {"300 K": [1.1, 1.1, 1.1, 1.7], "600 K": [1.3, 1.3, 1.4, 1.9], "900 K": [1.7, 1.7, 1.7, 2.2]}, "seebeck_mass_in_electron_masses": {"300 K": [1.0, 1.1, 1.2, 2.0], "600 K": [1.4, 1.4, 1.5, 1.8], "900 K": [1.6, 1.6, 1.6, 1.8]}, "highest_power_factor_over_relaxation_time_1e10_W_per_m_K2_s": {"300 K": 5.9, "600 K": 16, "900 K": 24}, "doping_at_that_power_factor_per_cm3": {"300 K": 9e+20, "600 K": 6e+20, "900 K": 7e+20}, "seebeck_coefficient_at_that_power_factor_microvolt_per_K": {"300 K": -62, "600 K": -131, "900 K": -159}, "with_a_coefficient_of_at_least_100_microvolt_per_K": {"highest_power_factor_over_relaxation_time_1e10_W_per_m_K2_s": {"300 K": 5.2}, "doping_at_that_power_factor_per_cm3": {"300 K": 2e+20}, "seebeck_coefficient_at_that_power_factor_microvolt_per_K": {"300 K": -102}}, "gap_of_these_bands_eV": 2.13}, "structure": {"cell": {"a": 7.982, "c": 19.795}, "sites": [["Ag", "3a", 0, 0, 0], ["Y", "3a", 0, 0, 0.2557], ["Y", "9b", 0.1708, 0.8292, 0.4626], ["Bi", "3a", 0, 0, 0.6383], ["S", "3a", 0, 0, 0.3885], ["S", "3a", 0, 0, 0.871], ["S", "9b", 0.1599, 0.8401, 0.7172], ["S", "9b", 0.1748, 0.8252, 0.2074]], "relaxed_in": "r²SCAN+rVV10", "starting_structure": "a calculated one from the Alexandria database"}, "ground_state": {"method": "r²SCAN+rVV10", "program": "dft", "energy_above_hull_meV_per_atom": 63, "magnetic_order": "none"}, "notes_on_the_results": {"notes": ["The bands have a gap of 2.13 eV, against a gap of 2.33 eV without spin–orbit coupling.", "Within 0.3 eV of their bottom, the conduction bands have minima at Γ (one valley), at the zone-boundary point k = (0, 0, 1.5) (one valley, 0.06 eV higher), at the zone-boundary point k = (0.5, 0, 0.5) (3 valleys, in one spin–orbit branch, 0.20 eV higher) and at Γ (one valley, shared by 2 bands, 0.21 eV higher). Here k is in the reciprocal axes of the conventional cell. Valleys with a barrier of under 15 meV between them count as one. Where the coupling parts the spins, a valley that is named for a point may lie beside it.", "The highest power factor is sought among the dopings of 10¹⁷ to 10²¹ per cm³ that give the coefficient the carriers' own sign, and leave the Fermi level within 0.5 eV of the gap. At 300 K its coefficient is under 100 μV/K in size, so the carriers' own conduction of heat would leave a poor thermoelectric."]}, "run_times": {"this_property": ["r²SCAN single point, 2 runs (14 atoms): 10 s (3×3×3 k-mesh) and 20 s (5×5×5 k-mesh) on 4 vCPUs (AMD EPYC).", "r²SCAN single point with band energies, 4 runs (14 atoms, 3×3×3 k-mesh): from 15 s (bands at 14 k-points) to 23 s (bands at 40 k-points) on 4 vCPUs (AMD EPYC), summing to 72 s.", "r²SCAN+SOC single point with band energies, 3 runs (14 atoms, 3×3×3 k-mesh): from 19 s (bands at 19 k-points) to 68 s (bands at 102 k-points) on 16 vCPUs (Intel Xeon), summing to 2.1 min.", "BoltzTraP2, band interpolation and Boltzmann transport (14 atoms, 24 bands, 157 irreducible k-points): 7 s on 4 vCPUs (AMD EPYC).", "BoltzTraP2, band interpolation and search for valleys (14 atoms, 24 bands, 157 irreducible k-points): 3 s on 4 vCPUs (AMD EPYC).", "Together these used 41 vCPU-minutes."]}}